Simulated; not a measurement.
{"formula": "Sr4YTe5", "space_group": "I4/m", "property": "relaxed structure and formation energy", "method": {"name": "r²SCAN+rVV10", "program": "dft"}, "notes": ["A learned potential took the relaxation's first steps, and DFT finished it. No distortion of lower symmetry was looked for, except any that an order of spins or orbitals brings, so the crystal may be unstable against one.", "The values with spin–orbit coupling rest on a further run, with no atom moved. All the others leave it out.", "The hull is built from a list of measured and predicted phases of these elements, in the same method. Most of those were relaxed by a learned potential and then loosely by DFT, which in a few left the potential's cell as it was.", "In our tests the cohesive energies of 22 transition metals missed by 0.4 eV per atom on average, and a compound carries its elements' errors in proportion.", "The states at the Fermi level are averaged over about 0.1 eV.", "A label such as Te1 counts that element's sites, in the structure's order.", "The formation energy is relative to fcc Sr (ferromagnetic in r²SCAN+rVV10, unlike the real metal; the moments lower that metal by about 8 meV per Sr atom), hcp Y (ferromagnetic in r²SCAN+rVV10, unlike the real metal; the moments lower that metal by about 40 meV per Y atom) and trigonal Te.", "Our list of phases has no other structure of this formula, so none was compared."], "structure": {"cell": {"a": 10.327, "c": 6.536}, "sites": [["Sr", "8h", 0.1992, 0.4046, 0], ["Y", "2a", 0, 0, 0], ["Te", "2b", 0, 0, 0.5], ["Te", "8h", 0.0967, 0.7125, 0]], "relaxed_in": "r²SCAN+rVV10", "before_relaxation": {"source": "a calculated one from the Alexandria database", "space_group": "I4/m", "cell": {"a": 10.401, "c": 6.583}, "sites": [["Sr", "8h", 0.1992, 0.4046, 0], ["Y", "2a", 0, 0, 0], ["Te", "2b", 0, 0, 0.5], ["Te", "8h", 0.0964, 0.7131, 0]]}}, "values": {"formation_energy_eV_per_atom": -1.908, "energy_above_hull_meV_per_atom": 40, "cohesive_energy_eV_per_atom": 4.37, "band_gap_eV": 0.0, "states_at_fermi_level_per_eV_per_atom": 0.3, "unenhanced_sommerfeld_coefficient_mJ_per_K2_per_mol_of_atoms": 0.7, "density_g_per_cm3": 5.13, "volume_Å3_per_atom": 34.85, "magnetic_order": "none", "formation_energy_with_spin_orbit_eV_per_atom": -1.899, "band_gap_with_spin_orbit_eV": 0.0, "states_at_fermi_level_with_spin_orbit_per_eV_per_atom": 0.3, "dimensions_of_bonding": 3, "is_polar": false, "nearest_neighbours_Å": {"Y–Te": 3.13, "Sr–Te": 3.26}, "neighbours": {"Sr": "6 Te at 3.26 to 3.35 Å [SrTe₆ octahedron, angles 84 to 93°]", "Y": "6 Te (4 at 3.13 and 2 at 3.27 Å) [YTe₆ octahedron]", "Te1": "4 Sr at 3.26 Å and 2 Y at 3.27 Å", "Te2": "1 Y at 3.13 Å and 5 Sr at 3.27 to 3.35 Å"}, "lowest_mixture_of_other_formulas": [{"formula": "SrTe", "space_group": "Fm-3m", "share_of_atoms": 0.8, "formation_energy_eV_per_atom": -2.04, "structure_is_from": "the Materials Project"}, {"formula": "YTe", "space_group": "P6_3/mmc", "share_of_atoms": 0.2, "formation_energy_eV_per_atom": -1.578, "structure_is_by_analogy": true}], "energy_above_that_mixture_meV_per_atom": 40}, "notes_on_the_results": {"notes": ["Through its 6 Te, Sr shares edges with 9 Sr and 3 Y, and corners with 5 Sr (Sr–Te–Sr 174 to 180°) and 1 Y. Through its 6 Te, Y shares edges with 12 Sr, and corners with 4 Sr and 2 Y (Y–Te–Y 180°).", "The YTe in the mixture lies 35 meV per atom below a measured form, which is in space group Fm-3m (COD 9008769).", "No lower state came from starting with parallel or opposed spins."], "on_the_method": {"known_error": "On compounds with a large volume per atom in our tests, it missed measured formation enthalpies by 0.06 eV per atom and volumes by 1.7% on average. Its competing phases and elements may have used any of our builds. Put on one zero, their energies agreed within 0.13 meV per atom in nine of ten, but about one magnetic run in fifty ended in another state."}}, "run_times": {"relaxation_and_ground_state": ["The learned potential PET-MAD, first guess at the structure, which DFT may not use (10 atoms): 12 s on 4 vCPUs (Intel Xeon).", "r²SCAN+rVV10 single point, 2 runs (10 atoms): 9 s (96 k-points, light settings) and 24 s (32 k-points, spin-polarised) on 4 vCPUs.", "r²SCAN+rVV10 single point, 8 runs: from 6 s (10 atoms, 256 k-points) to 32 s (20 atoms, 96 k-points, spin-polarised, light settings) on 16 vCPUs, summing to 93 s.", "r²SCAN+rVV10 relaxation (10 atoms, 108 k-points, 5 steps): 12 s on 16 vCPUs (AMD EPYC).", "r²SCAN+rVV10 single point with band energies (10 atoms, 160 k-points, bands at 107 k-points): 16 s on 16 vCPUs (AMD EPYC).", "r²SCAN+rVV10 single point with density of states (10 atoms, 81 k-points, 648-point k-mesh for the density of states): 12 s on 16 vCPUs (AMD EPYC).", "r²SCAN+rVV10+SOC single point with density of states (10 atoms, 81 k-points, 648-point k-mesh for the density of states): 35 s on 16 vCPUs (AMD EPYC).", "Together these used 48 vCPU-minutes."]}}